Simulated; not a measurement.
{"formula": "GaS", "space_group": "P6_3/mmc", "property": "the elastic constants, and the bulk, shear and Young's moduli", "method": {"name": "small strains, starting from the crystal as relaxed in vdW-DF3-opt2", "program": "VASP 6.6.1", "run_in": "vdW-DF3-opt2", "as_run": ["VASP strained the relaxed crystal, in vdW-DF3-opt2."], "by_quantity": ["bulk modulus: vdW-DF3-opt2, Hill's mean"], "in_general": "The cell is strained slightly along each independent direction, its atoms are relaxed, and the elastic constants are read from the stresses, in the ground state's own method and magnetic order. The moduli are Hill's means for a dense polycrystal at 0 K. They say how a perfect crystal gives at first, and nothing of when it yields or breaks. Our DFT code, VASP or ABINIT gives the forces and stresses, and our own scripts fit the constants to them. Outside our DFT code they also relax the atoms, and they correct VASP's stress for its cutoff."}, "notes": ["VASP strained the relaxed crystal, in vdW-DF3-opt2."], "caution": "Some of these results are doubtful; see the notes after them.", "values": {"bulk_modulus_in_GPa": 35, "shear_modulus_in_GPa": 22, "Young's_modulus_in_GPa": 55}, "structure": {"cell": {"a": 3.604, "c": 15.479}, "sites": [["Ga", "4f", "1/3", "2/3", 0.1707], ["S", "4f", "1/3", "2/3", 0.6002]], "relaxed_in": "vdW-DF3-opt2", "starting_structure": "a measured one from the Crystallography Open Database"}, "notes_on_the_results": {"notes": ["Elastic constants in GPa (atoms relaxed under strains of about 1%, x along a and y in the plane of a and b): C₁₁ = 111, C₁₂ = 28.8, C₁₃ = 10.7, C₃₃ = 40.2, C₄₄ = 10.9.", "A polycrystal, by Hill's mean: bulk modulus 35.3 GPa, shear modulus 22.3 GPa, Young's modulus 55.3 GPa, Poisson's ratio 0.24. The crystal is so anisotropic that the mean is only a rough guide, since Reuss's and Voigt's bounds put the shear modulus between 18.0 and 26.6 GPa."]}, "run_times": {"this_calculation": ["The learned potential PET-OMat, finite-difference Hessian to precondition DFT's relaxation, 5 runs (8 atoms): 10 to 14 s each on 4 vCPUs (AMD EPYC), summing to 56 s.", "VASP, vdW-DF3-opt2 relaxation in a fixed cell for the elastic constants, 5 runs (8 atoms, 128 k-points): from 36 s (1 step) to 3.9 min (3 steps) on 16 vCPUs, summing to 11 min.", "Together these used 3.0 vCPU-hours."]}}